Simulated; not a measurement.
{"formula": "K2InBiO", "space_group": "P2_1/m", "property": "refractive index and optical absorption", "method": {"name": "r²SCAN+rVV10 by independent particles, moved to HSE06's gap, without excitons, local fields, phonons or spin–orbit coupling", "program": "dft", "known_error": "In our test on PbTe, whose gap spin–orbit coupling nearly closes, this method falsely made it a solar cell of 28% efficiency."}, "notes": ["If p, d or f levels of Bi form a band edge, spin–orbit coupling mixes them, which can shrink the spread between polarisations.", "The onsets share the error of HSE06's gap. In our tests on 56 compounds of Tl, Pb or Bi, HSE06 without spin–orbit coupling missed the measured gap by 0.5 eV on average, and was usually too wide.", "The remaining notes are on the crystal's structure and ground state.", "The ground state's two gaps alone don't show whether spin–orbit coupling has inverted the bands.", "Without spin–orbit coupling, the gap in r²SCAN+rVV10 of a compound of Pb, Bi or Po can be far wider than the real one, as it is in PbTe and Bi₂Te₃.", "With spin–orbit coupling a gap in r²SCAN+rVV10 is usually too narrow, unless the bands are inverted, so it needn't be nearer the real one than the gap without."], "caution": "Some of these results are doubtful; see the notes after them.", "structure": {"cell": {"a": 8.345, "b": 4.497, "c": 8.584, "beta": 113.28}, "sites": [["K", "2e", 0.0905, 0.25, 0.3904], ["K", "2e", 0.6423, 0.25, 0.2389], ["In", "2e", 0.1247, 0.25, 0.9319], ["Bi", "2e", 0.7278, 0.25, 0.8385], ["O", "2e", 0.1432, 0.25, 0.7019]], "relaxed_in": "r²SCAN+rVV10", "starting_structure": "a calculated one from the Alexandria database"}, "values": {"refractive_index_at_long_wavelengths": 2.83, "electronic_permittivity": 8.01, "refractive_index_at_589_nm": 2.88, "refractive_index_at_589_nm_by_polarisation": {"along b": 3.07, "at 22° from c": 2.66, "at 45° from a": 3.25}, "birefringence_at_long_wavelengths": 0.975, "birefringence_at_589_nm": 0.586, "abbe_number": null, "onset_of_direct_absorption_at_1_per_μm_eV": 0.79, "onset_above_band_gap_eV": 0.02, "onset_of_direct_absorption_at_10_per_μm_eV": 1.85, "direct_absorption_at_589_nm_per_μm": 20, "efficiency_of_an_ideal_solar_cell_0.5_μm_thick_by_direct_absorption_percent": 24.2}, "ground_state": {"method": "r²SCAN+rVV10", "program": "dft", "energy_above_hull_meV_per_atom": 70, "magnetic_order": "none"}, "notes_on_the_results": {"notes": ["Spin–orbit coupling takes much of HSE06's gap, so this spectrum, which lacks it, may be far from the real one.", "Every transition is moved up by 0.23 eV, which makes the least direct gap 0.77 eV, as in HSE06. That is also its band gap.", "The transition across r²SCAN+rVV10's least direct gap, at Γ, is allowed: its Kane energy 2|p|²/m is 2.51 eV, as a mean over polarisations.", "Some polarisation reaches 1 per μm at 0.77 eV, and at 1.99 eV all of them do, a spread of 1.22 eV. The first polarisation lies along b and the last at 9° from c, 90° apart.", "Up to 8 eV, the mean ε₂, smoothed by 0.1 eV, has peaks of 2.0 at 1.0 eV, 6.4 at 2.0 eV, 9.5 at 3.4 eV and 8.2 at 4.2 eV.", "Light of 589 nm lies above the direct gap, so the index there is the real part of a complex one, which we haven't tested and which can change fast with the wavelength. The mean index doesn't rise from 656 nm to 486, where it is 3.76 and 2.83, so it has no Abbe number.", "Sunlight (AM1.5G) offers 56.7 mA/cm² above the band gap of 0.77 eV, of which a film 500 nm thick on a mirror, with no reflection at its front, absorbs 54.2. With only the radiative loss of a perfect absorber with that gap, a film's efficiency would be 24.2%.", "Spin–orbit coupling, which is left out, narrows the least direct gap by 0.31 eV, and may move the onsets by as much. A solar cell's efficiency could be far from this one.", "Spin–orbit coupling may invert these bands, which would make this spectrum's edge false."]}, "run_times": {"this_property": ["HSE06 single point with band energies (10 atoms, 54 k-points, bands at 4 k-points): 37 s on 16 vCPUs (Intel Xeon).", "r²SCAN+rVV10 single point with independent-particle optics (10 atoms, 120 k-points, 60-point k-mesh for the optics, 105 bands, k·p interpolation between the k-points): 1.8 min on 4 vCPUs (Intel Xeon).", "r²SCAN+rVV10 single point with independent-particle optics (10 atoms, 120 k-points, 1 k-point for the optics, 17 empty bands): 91 s on 4 vCPUs (Intel Xeon).", "Together these used 23 vCPU-minutes."]}}